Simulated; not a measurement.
{"subject": "A step of wet etching: the Si–Ge bond of SiH(GeH₃)(OH)–GeH₃, attacked in water by H₂O₂, as an oxidant, with 3 further water molecules", "context": "The cluster is a free molecule that stands for one site of SiGe, with no lattice to hold it. The etchant is met in peroxide baths. Clusters and etchants are crossed systematically, so this needn't be a workable etch, and one step's rate isn't a film's etch rate.", "cluster_smiles": "O[SiH:1]([GeH3])[GeH3:2]", "etchant_smiles": "[OH:3][OH:4]", "numbered_atoms": "1 is the centre, 2 leaves it, and 3 or an atom like it attacks, and parts from 4. Protons on N, O, S and halogens are free to move, so the names are of the starting forms.", "total_charge": 0, "method": {"search": "A learned potential (OrbMol-v2), with a correction for the solvent that we fitted to DFT, searched at random for the complexes, intermediates and saddles, with protons passing directly or by way of the other molecules. It kept only paths on which the named etchant breaks the named bond, though a water may bind the centre too, and which leave the cluster's other bonds whole. So an attack by another of the molecules, on another bond or on a capping group may be faster. Most of that search ran on a quicker network that we taught to copy the potential, which then refined the lowest. All structures are closed shells, so no path by way of radicals, or of the solid's own electrons and holes, was searched.", "structures_and_vibrations": "B3LYP-D4 in PySCF, in a C-PCM continuum of water with SMD's radii (but at least 2 Å for metals), then converged the lowest candidates, followed each saddle downhill to both its ends by relaxations in short steps, and gave the vibrations, by differences of its forces. Its basis is def2-SVP on H to F, and def2-TZVP on heavier atoms without the main groups' f functions, with diffuse functions on N, chalcogens and halogens. Every structure, vibration and energy here is from DFT or beyond. ", "energies": "Final energies are single points by PySCF, in the def2-TZVPD basis with density fitting, in SMD's continuum of water at 25 °C, with SMD18's radii for Br and I and at least 2 Å for each metal. Elements past Kr have def2's scalar-relativistic core potentials, and there is no other relativity, no spin–orbit coupling and no counterpoise correction. The second continuum is C-PCM, with 1.2 times the van der Waals radii (1.32 Å for H, and at least 2.4 Å for metals) and no surface tensions. The values in a vacuum are on the same structures. There most ions with two or more negative charges don't bind their last electrons, which only the basis holds in. CCSD(T) is a composite estimate of its basis limit in a vacuum, with ωB97M-V's solvation energy added: Hartree–Fock in quadruple zeta, MP2's correlation extrapolated from triple and quadruple zeta (both by PySCF), and Psi4's DLPNO-CCSD(T) less its local MP2 in triple zeta, with its normal cut-offs, but for a tight one on pairs and looser ones on triples. The bases are jun-cc-pV(n+d)Z for H, B to F and Al to Cl, cc-pwCVnZ for the d block, and aug-cc-pwCVnZ less its highest diffuse shell for the heavier p block, with core potentials from Cu on. The d block's outer cores and the heavier p block's d shells are correlated, and other cores are frozen. On 14 small reactions of ours, the local approximation was 0.014 eV (0.6% of their mean size) from canonical CCSD(T) on average, and at most 0.04 eV (3%), and bound every complex a little too weakly. ωB97M-V was repeated in def2-QZVPPD, as a check of the basis. Psi4 repeated ωB97M-V as a second code, with PCMSolver's IEF-PCM on the same spheres, in the median of five tilings. It began from PySCF's orbitals in a small basis, and took from PySCF SMD's surface tensions and any core potentials' integrals.", "charges_and_bond_orders": "Charges, Wiberg's bond orders (both in intrinsic atomic orbitals) and frontier levels are ωB97M-V's in SMD. Atoms are numbered by their lines in that point's own structure, and angles are in degrees.", "free_energies": "A free energy adds to each method's energy the zero-point and thermal terms of a rigid rotor and harmonic oscillator, with Grimme's free-rotor entropy for soft modes, at 1 mol/L. Each state is the lowest arrangement that was found for it, with no symmetry number or entropy of conformers, so values are for one bond. Changes of conformer and of hydrogen bonds, the moves of protons away from an intermediate's centre or within the reactants' and products' complexes, and a metal's uptake of water are all taken to be fast.", "barriers_and_rates": "The barrier is the largest rise in free energy along the path, from the separate reactants, their complex, or any intermediate that is reached before that rise's top. B3LYP-D4, with estimated thermal terms, judges which minima off the path are so reached. But where such a minimum seemed deep enough to raise the barrier, and its way in lay within about 30 kJ/mol of that top, ωB97M-V at 25 °C settles it for all methods. Every method's barrier is along the path that is lowest by ωB97M-V, which needn't be its own lowest. Rates are Eyring's, with no tunnelling or recrossing. The continuum is that of pure water at 25 °C at every temperature, which is a rough stand-in for a hot or concentrated bath, and its own entropy is counted in the energy. Bringing molecules together costs a gas's entropy here, so a barrier from the separate reactants probably grows too fast with temperature, by roughly 15 kJ/mol in 100 K, and these rates give no reliable activation energy."}, "known_errors": "These calculations missed their check against measurements, in every method. On 31 measured rates of molecules in water, ωB97M-V's barriers are 13 kJ/mol (17%) off on average, which is over a hundredfold in rate. It orders 49 of 53 clearly different pairs of molecules' rates rightly, but its differences are about as far off as the measured ones are large. Against 19 etch rates of Si, Ge and their compounds, each taken as one site's barrier, it's 27 kJ/mol (30%) off, and orders only 16 of 21 clear pairs rightly, so it doesn't predict selectivities. Its 22 activation energies are 30 kJ/mol (51%) too low on average. No molecule tested an oxidation, fluoride's attack on Si, or any bond of Si or Ge but Si–O, and nothing tested HfO₂, ZrO₂, a low-k film or any III–V compound but AlN. For bonds of Ge, ωB97M-V rightly makes SiGe slower than Si in TMAH, but with a barrier 40 kJ/mol (46%) too high. That of Ge in H₂O₂ is 57 (83%) too high, which wrongly makes it slower than Si there, though it really etches far faster. In our oxidations by peroxides, ωB97M-V is on average 14 kJ/mol (about 12% of the barrier) above CCSD(T) at 100 highest saddles whose O–O is over 1.7 Å, by up to 49, but on average level with it at 292 shorter ones. So a barrier with a long O–O is probably too high, and its choice between two mechanisms with unlike O–O lengths is unreliable. The products' complex is the lowest oxidised form that was found, which may lie further steps beyond the last saddle. In our own tests, three new searches in place of the one, with an earlier and less thorough way of following them up, moved 102 barriers by 4 kJ/mol (6%) on average, 13 of them by over 10, and by at most 26. Converging and vibrating the structures again in a triple-zeta basis on every atom moved 21 smaller cases' barriers by 1.2 kJ/mol (1.4%) on average, and by at most 4. The forces leave out the grid's response. Adding it, on a finer grid, moved 34 structures' free energies by 0.3 kJ/mol on average (0.4% of a typical barrier), and by at most 3.", "separate_reactants": {"about": "The zero of every level is the cluster alone at 1 mol/L, and the etchant together with its waters at 1 mol/L, each in the continuum.", "cluster": {"centre": "Si2", "centre's_charge": 0.78, "centre's_neighbours": [{"atoms": "Si2–Ge4", "group": "GeH₃, which leaves", "length_ang": 2.397, "bond_order": 0.95, "charge": 0.18}, {"atoms": "Si2–O1", "group": "OH", "length_ang": 1.675, "bond_order": 0.74, "charge": -0.91, "hydrogen_bonds_accepted": 0, "angle_from_the_leaving_atom": 111}, {"atoms": "Si2–Ge3", "group": "GeH₃", "length_ang": 2.397, "bond_order": 0.95, "charge": 0.18, "angle_from_the_leaving_atom": 110}, {"atoms": "Si2–H6", "group": "H", "length_ang": 1.485, "bond_order": 0.93, "charge": -0.14, "angle_from_the_leaving_atom": 110}], "highest_filled_eV": -9.087, "lowest_empty_eV": 0.9}, "etchant_with_its_waters": {"molecules": "H₂O₂ + 3 H₂O", "highest_filled_eV": -10.452}}, "mechanism": "oxidation in several steps", "lowest_path_found": [{"point": "the reactants' complex", "molecules": "Ge₂SiH₈O + H₂O₂ + 3 H₂O", "free_energy_at_25_C_kJ_per_mol": {"ωB97M-V": 24.7, "PBE0-D3(BJ)": 20.3, "r²SCAN-D4": 19.2, "LC-ωPBE-D3(BJ)": 25.4, "ωB97M-V in C-PCM": 31.2}, "energy_without_thermal_terms_by_ωB97M-V_kJ_per_mol": -37.7, "centre": "Si2", "centre's_charge": 0.76, "centre's_neighbours": [{"atoms": "Si2–Ge4", "group": "GeH₃, which leaves", "length_ang": 2.392, "bond_order": 0.97, "charge": 0.2}, {"atoms": "Si2–O1", "group": "OH", "length_ang": 1.67, "bond_order": 0.75, "charge": -0.9, "hydrogen_bonds_accepted": 1, "angle_from_the_leaving_atom": 108}, {"atoms": "Si2–Ge3", "group": "GeH₃", "length_ang": 2.395, "bond_order": 0.96, "charge": 0.19, "angle_from_the_leaving_atom": 111}, {"atoms": "Si2–H11", "group": "H", "length_ang": 1.491, "bond_order": 0.9, "charge": -0.16, "angle_from_the_leaving_atom": 109}]}, {"point": "saddle 1", "what": "Between the two ends of its descents, Si2–O6 forms and H19 moves from O6 to O9.", "unstable_mode_per_cm": "334i", "that_mode_mostly_changes": ["O6–H19", "O9–H19"], "free_energy_at_25_C_kJ_per_mol": {"ωB97M-V": 73.2, "PBE0-D3(BJ)": 69.4, "r²SCAN-D4": 57.8, "LC-ωPBE-D3(BJ)": 75.8, "ωB97M-V in C-PCM": 74.1}, "energy_without_thermal_terms_by_ωB97M-V_kJ_per_mol": 18.1, "note": "By ωB97M-V, with the thermal terms, it lies under a neighbouring minimum, and so is no barrier from that side.", "centre": "Si2", "centre's_charge": 0.81, "centre's_neighbours": [{"atoms": "Si2–Ge4", "group": "GeH₃, which leaves", "length_ang": 2.407, "bond_order": 0.91, "charge": 0.16}, {"atoms": "Si2–O1", "group": "OH", "length_ang": 1.721, "bond_order": 0.66, "charge": -0.86, "hydrogen_bonds_accepted": 1, "angle_from_the_leaving_atom": 123}, {"atoms": "Si2–Ge3", "group": "GeH₃", "length_ang": 2.398, "bond_order": 0.93, "charge": 0.17, "angle_from_the_leaving_atom": 116}, {"atoms": "Si2–O6", "group": "O(O)", "length_ang": 2.001, "bond_order": 0.32, "charge": -0.48, "hydrogen_bonds_accepted": 1, "angle_from_the_leaving_atom": 85}, {"atoms": "Si2–H11", "group": "H", "length_ang": 1.534, "bond_order": 0.79, "charge": -0.26, "angle_from_the_leaving_atom": 94}], "other_changing_bonds": [{"atoms": "O6–H19", "length_ang": 1.295, "bond_order": 0.34}, {"atoms": "O9–H19", "length_ang": 1.138, "bond_order": 0.49}]}, {"point": "intermediate 1", "what": "an adduct", "molecules": "Ge₂SiH₉O₃⁻ + H₃O⁺ + 2 H₂O", "free_energy_at_25_C_kJ_per_mol": {"ωB97M-V": 77.5, "PBE0-D3(BJ)": 73.3, "r²SCAN-D4": 61.1, "LC-ωPBE-D3(BJ)": 81.7, "ωB97M-V in C-PCM": 80.0}, "energy_without_thermal_terms_by_ωB97M-V_kJ_per_mol": 17.0, "centre": "Si2", "centre's_charge": 0.84, "centre's_neighbours": [{"atoms": "Si2–Ge4", "group": "GeH₃, which leaves", "length_ang": 2.415, "bond_order": 0.89, "charge": 0.15}, {"atoms": "Si2–O1", "group": "OH", "length_ang": 1.728, "bond_order": 0.64, "charge": -0.86, "hydrogen_bonds_accepted": 1, "angle_from_the_leaving_atom": 125}, {"atoms": "Si2–Ge3", "group": "GeH₃", "length_ang": 2.402, "bond_order": 0.91, "charge": 0.15, "angle_from_the_leaving_atom": 116}, {"atoms": "Si2–O6", "group": "O(O)", "length_ang": 1.907, "bond_order": 0.39, "charge": -0.51, "hydrogen_bonds_accepted": 1, "angle_from_the_leaving_atom": 86}, {"atoms": "Si2–H11", "group": "H", "length_ang": 1.542, "bond_order": 0.77, "charge": -0.27, "angle_from_the_leaving_atom": 91}]}, {"point": "saddle 2", "what": "Between the two ends of its descents, H18 moves from O9 to O1.", "unstable_mode_per_cm": "502i", "that_mode_mostly_changes": ["O1–H18", "O9–H18"], "free_energy_at_25_C_kJ_per_mol": {"ωB97M-V": 73.6, "PBE0-D3(BJ)": 64.4, "r²SCAN-D4": 48.4, "LC-ωPBE-D3(BJ)": 81.5, "ωB97M-V in C-PCM": 73.0}, "energy_without_thermal_terms_by_ωB97M-V_kJ_per_mol": 37.0, "note": "By ωB97M-V, with the thermal terms, it lies under a neighbouring minimum, and so is no barrier from that side.", "centre": "Si2", "centre's_charge": 0.93, "centre's_neighbours": [{"atoms": "Si2–Ge4", "group": "GeH₃, which leaves", "length_ang": 2.399, "bond_order": 0.91, "charge": 0.13}, {"atoms": "Si2–O1", "group": "OH", "length_ang": 1.804, "bond_order": 0.49, "charge": -0.8, "hydrogen_bonds_accepted": 1, "angle_from_the_leaving_atom": 101}, {"atoms": "Si2–Ge3", "group": "GeH₃", "length_ang": 2.497, "bond_order": 0.75, "charge": 0.09, "angle_from_the_leaving_atom": 97}, {"atoms": "Si2–O5", "group": "O(O)", "length_ang": 1.752, "bond_order": 0.61, "charge": -0.56, "hydrogen_bonds_accepted": 0, "angle_from_the_leaving_atom": 113}, {"atoms": "Si2–H11", "group": "H", "length_ang": 1.508, "bond_order": 0.82, "charge": -0.22, "angle_from_the_leaving_atom": 109}], "other_changing_bonds": [{"atoms": "O1–H18", "length_ang": 1.243, "bond_order": 0.39}, {"atoms": "O9–H18", "length_ang": 1.173, "bond_order": 0.45}], "other_imaginary_modes_counted_as_real_per_cm": ["14i"]}, {"point": "intermediate 2", "what": "an adduct", "molecules": "Ge₂SiH₁₀O₃ + 3 H₂O", "free_energy_at_25_C_kJ_per_mol": {"ωB97M-V": 35.6, "PBE0-D3(BJ)": 42.4, "r²SCAN-D4": 39.6, "LC-ωPBE-D3(BJ)": 39.6, "ωB97M-V in C-PCM": 43.8}, "energy_without_thermal_terms_by_ωB97M-V_kJ_per_mol": -10.5, "centre": "Si2", "centre's_charge": 0.71, "centre's_neighbours": [{"atoms": "Si2–Ge4", "group": "GeH₃, which leaves", "length_ang": 2.394, "bond_order": 0.95, "charge": 0.22}, {"atoms": "Si2–O1", "group": "OH₂", "length_ang": 2.281, "bond_order": 0.22, "charge": -0.76, "hydrogen_bonds_accepted": 0, "angle_from_the_leaving_atom": 83}, {"atoms": "Si2–Ge3", "group": "GeH₃", "length_ang": 2.393, "bond_order": 0.96, "charge": 0.2, "angle_from_the_leaving_atom": 119}, {"atoms": "Si2–O5", "group": "O(O)", "length_ang": 1.775, "bond_order": 0.56, "charge": -0.54, "hydrogen_bonds_accepted": 1, "angle_from_the_leaving_atom": 93}, {"atoms": "Si2–H11", "group": "H", "length_ang": 1.48, "bond_order": 0.92, "charge": -0.14, "angle_from_the_leaving_atom": 120}]}, {"point": "saddle 3", "what": "Between the two ends of its descents, Ge4–O6 forms, Si2–Ge4 breaks, O5–O6 breaks and H10 moves from O1 to O5.", "unstable_mode_per_cm": "419i", "that_mode_mostly_changes": ["O5–O6", "Ge4–O6"], "free_energy_at_25_C_kJ_per_mol": {"ωB97M-V": 91.5, "PBE0-D3(BJ)": 77.8, "r²SCAN-D4": 48.4, "LC-ωPBE-D3(BJ)": 109.6, "ωB97M-V in C-PCM": 88.1}, "energy_without_thermal_terms_by_ωB97M-V_kJ_per_mol": 36.7, "centre": "Si2", "centre's_charge": 0.9, "centre's_neighbours": [{"atoms": "Si2–Ge4", "group": "GeH₃, which leaves", "length_ang": 2.527, "bond_order": 0.69, "charge": 0.13}, {"atoms": "Si2–O1", "group": "OH₂", "length_ang": 1.904, "bond_order": 0.4, "charge": -0.73, "hydrogen_bonds_accepted": 0, "angle_from_the_leaving_atom": 163}, {"atoms": "Si2–Ge3", "group": "GeH₃", "length_ang": 2.408, "bond_order": 0.92, "charge": 0.16, "angle_from_the_leaving_atom": 95}, {"atoms": "Si2–O6", "group": "O(O)", "length_ang": 1.724, "bond_order": 0.65, "charge": -0.55, "hydrogen_bonds_accepted": 1, "angle_from_the_leaving_atom": 74}, {"atoms": "Si2–H11", "group": "H", "length_ang": 1.483, "bond_order": 0.89, "charge": -0.17, "angle_from_the_leaving_atom": 97}], "other_changing_bonds": [{"atoms": "Ge4–O6", "length_ang": 2.633, "bond_order": 0.13}, {"atoms": "O5–O6", "length_ang": 1.614, "bond_order": 0.82}]}, {"point": "the products' complex", "molecules": "Ge₂SiH₈O₂ + 4 H₂O", "free_energy_at_25_C_kJ_per_mol": {"ωB97M-V": -437.1, "PBE0-D3(BJ)": -419.2, "r²SCAN-D4": -431.0, "LC-ωPBE-D3(BJ)": -430.1, "ωB97M-V in C-PCM": -430.5}, "energy_without_thermal_terms_by_ωB97M-V_kJ_per_mol": -500.8, "centre": "Si2", "centre's_charge": 1.23, "centre's_neighbours": [{"atoms": "Si2–Ge4", "group": "GeH₃(O), which leaves", "length_ang": 3.193, "bond_order": 0, "charge": 0.82}, {"atoms": "Si2–O1", "group": "OH", "length_ang": 1.655, "bond_order": 0.76, "charge": -0.9, "hydrogen_bonds_accepted": 1}, {"atoms": "Si2–Ge3", "group": "GeH₃", "length_ang": 2.39, "bond_order": 0.93, "charge": 0.16}, {"atoms": "Si2–O6", "group": "O(Ge)", "length_ang": 1.647, "bond_order": 0.75, "charge": -0.96, "hydrogen_bonds_accepted": 1}, {"atoms": "Si2–H11", "group": "H", "length_ang": 1.483, "bond_order": 0.88, "charge": -0.18}]}], "barrier": {"at_25_C_kJ_per_mol": {"ωB97M-V": 91.5, "PBE0-D3(BJ)": 77.8, "r²SCAN-D4": 61.1, "LC-ωPBE-D3(BJ)": 109.6, "ωB97M-V in C-PCM": 88.1}, "range_over_the_methods_kJ_per_mol": 48.5, "that_range_as_percent_of_ωB97M-V's_barrier": 53, "by_ωB97M-V_it_runs": "from the separate reactants to saddle 3", "its_parts_by_ωB97M-V_kJ_per_mol": {"energy_in_a_vacuum": -25.6, "the_continuum": 62.3, "zero_point_energy": 0.9, "thermal_enthalpy": -0.9, "minus_T_times_entropy": 54.9}, "the_same_rise_by_the_structures'_B3LYP-D4_kJ_per_mol": 81.9, "the_same_rise_in_repeats_kJ_per_mol": {"ωB97M-V/def2-QZVPPD": 93.8, "ωB97M-V by Psi4": 91.5}}, "rates": [{"celsius": 25, "barrier_by_ωB97M-V_kJ_per_mol": 91.5, "log10_of_the_rate_per_second_with_1_mol_per_L_of_etchant": {"ωB97M-V": -3.2, "PBE0-D3(BJ)": -0.8, "r²SCAN-D4": 2.1, "LC-ωPBE-D3(BJ)": -6.4, "ωB97M-V in C-PCM": -2.6}, "log10_of_the_dilute_rate_constant_from_the_separate_reactants_by_ωB97M-V_L_per_mol_s": -3.2}, {"celsius": 80, "barrier_by_ωB97M-V_kJ_per_mol": 102.0, "log10_of_the_rate_per_second_with_1_mol_per_L_of_etchant": {"ωB97M-V": -2.2, "PBE0-D3(BJ)": -0.2, "r²SCAN-D4": 2.2, "LC-ωPBE-D3(BJ)": -4.9, "ωB97M-V in C-PCM": -1.7}}], "net_reaction": {"about": "That bond's reaction with the neutral reagent, between separate molecules in the continuum with no explicit water, each at 1 mol/L but for water, which is pure. The path's own products may differ from these, as by taking up water. Against eight measured equilibria, ωB97M-V's net reactions are 28 kJ/mol (109%) too favourable for the four in which HF replaces a borate's OH, and 6 (47%) off on average for the rest.", "smiles": "OO + O[SiH]([GeH3])[GeH3] >> O + O[SiH]([GeH3])[O][GeH3]", "free_energy_at_25_C_kJ_per_mol": {"ωB97M-V": -455.6, "PBE0-D3(BJ)": -433.3, "r²SCAN-D4": -444.5, "LC-ωPBE-D3(BJ)": -449.2, "CCSD(T)": -461.8, "ωB97M-V in C-PCM": -452.2}, "energy_without_thermal_terms_by_ωB97M-V_kJ_per_mol": -470.1}, "other_saddles_or_held_points": {"about": "These are the structures' own B3LYP-D4 energies, with no thermal terms, above the reactants' complex. None is on the paths above.", "list": [{"between": ["the products' complex", "intermediate 1"], "is_a_saddle": true, "energy_kJ_per_mol": 73.4, "changing_bonds_ang": ["Si–Ge 2.56", "Ge–O 2.62", "O–O 1.58", "O–H 1.07", "O–H 1.43"]}, {"between": ["the reactants' complex", "intermediate 2"], "is_a_saddle": true, "energy_kJ_per_mol": 81.1, "changing_bonds_ang": ["O–H 1.54", "Si–O 1.88", "O–H 1.54", "O–H 1.03", "O–H 1.21", "O–H 1.03", "O–H 1.21"]}]}, "starts_in_the_search": 8530, "series": ["Si(GeH₃)–GeH₃, with H or OH on the centre, in which what changes is the number of OH groups on the centre", "SiH(GeH₃)(OH)–GeH₃ with each etchant"], "structures_ang": {"the separate cluster": ["O -0.888 0.195 2.021", "Si 0.234 -0.151 0.826", "Ge 0.859 1.815 -0.393", "Ge -0.575 -1.838 -0.672", "H -1.759 0.521 1.744", "H 1.406 -0.667 1.578", "H 1.937 1.473 -1.443", "H 1.424 2.909 0.540", "H -0.359 2.405 -1.136", "H -1.830 -1.343 -1.421", "H -0.950 -3.135 0.079", "H 0.502 -2.183 -1.724"], "the reactants' complex": ["O -0.133 -1.441 -0.920", "Si 0.834 -0.422 -1.823", "Ge -0.187 1.732 -2.055", "Ge 2.966 -0.264 -0.751", "O -2.294 0.418 1.923", "O -2.088 -0.697 2.817", "O -2.641 -0.683 -0.567", "O 0.289 -1.494 1.759", "O 0.248 1.276 2.021", "H -1.103 -1.197 -0.845", "H 1.025 -1.003 -3.183", "H -1.628 1.620 -2.601", "H 0.629 2.607 -3.031", "H -0.255 2.472 -0.702", "H 3.986 0.395 -1.704", "H 2.889 0.589 0.531", "H 3.502 -1.660 -0.366", "H -1.417 0.901 1.961", "H -1.274 -1.134 2.447", "H -2.849 0.030 -1.191", "H -2.560 -0.238 0.313", "H 0.842 -2.225 2.074", "H 0.207 -1.603 0.779", "H 0.493 1.685 1.176", "H 0.522 0.336 1.936"], "saddle 1": ["O 0.171 -2.068 0.177", "Si -0.275 -1.038 -1.129", "Ge -2.414 -1.326 -2.172", "Ge 0.880 1.009 -1.648", "O -1.989 -0.817 1.181", "O -1.133 0.009 0.344", "O 1.908 -1.031 2.043", "O 1.404 3.282 1.333", "O 0.270 1.007 2.058", "H 0.536 -2.915 -0.121", "H 0.508 -1.858 -2.163", "H -3.540 -0.380 -1.691", "H -2.951 -2.771 -2.000", "H -2.274 -1.114 -3.702", "H 0.199 2.332 -1.221", "H 1.068 1.081 -3.184", "H 2.301 1.028 -1.033", "H -1.421 -1.606 1.308", "H -0.382 0.594 1.222", "H 1.322 -1.505 1.402", "H 1.901 -1.571 2.848", "H 1.179 3.441 0.401", "H 1.039 4.044 1.811", "H 0.704 1.868 1.774", "H 0.989 0.307 2.165"], "intermediate 1": ["O 0.152 -2.026 0.017", "Si -0.381 -0.874 -1.155", "Ge -2.510 -1.209 -2.215", "Ge 0.686 1.243 -1.610", "O -2.004 -0.872 1.152", "O -1.166 0.010 0.342", "O 1.795 -1.175 2.026", "O 1.500 3.148 1.608", "O 0.294 0.906 2.161", "H 0.546 -2.815 -0.386", "H 0.421 -1.562 -2.278", "H -3.703 -0.399 -1.646", "H -2.951 -2.697 -2.190", "H -2.410 -0.842 -3.720", "H 0.713 1.447 -3.147", "H 2.171 1.228 -1.162", "H 0.074 2.535 -1.010", "H -1.419 -1.651 1.252", "H -0.329 0.615 1.359", "H 1.726 -1.773 2.786", "H 1.234 -1.581 1.316", "H 1.342 3.360 0.672", "H 2.465 3.081 1.686", "H 0.785 1.762 1.922", "H 0.970 0.141 2.220"], "saddle 2": ["O 0.436 -0.945 1.097", "Si 0.237 0.842 0.949", "Ge 0.374 3.284 1.449", "Ge -1.413 0.986 -0.787", "O -0.458 0.909 2.555", "O -1.051 -0.354 3.120", "O -1.280 -3.254 -1.879", "O 1.954 -0.426 -2.382", "O 0.969 -2.330 -0.808", "H -0.170 -1.344 1.753", "H 1.607 0.884 0.320", "H 0.974 4.012 0.203", "H -0.940 4.062 1.756", "H 1.334 3.684 2.612", "H -1.656 -0.322 -1.584", "H -1.036 2.066 -1.831", "H -2.794 1.403 -0.221", "H 0.689 -1.679 0.126", "H -0.528 -0.452 3.936", "H -1.731 -3.895 -1.306", "H -1.891 -2.500 -1.934", "H 2.036 0.311 -1.751", "H 2.855 -0.571 -2.711", "H 1.361 -1.685 -1.469", "H 0.124 -2.688 -1.212"], "intermediate 2": ["O -1.640 -0.650 -0.758", "Si 0.366 -0.854 0.306", "Ge 1.015 1.084 -0.939", "Ge -0.977 -0.573 2.268", "O 1.837 -1.158 1.253", "O 2.955 -1.428 0.356", "O 2.701 1.146 2.569", "O -1.212 -1.037 -3.430", "O -2.910 1.756 -0.380", "H -2.106 0.219 -0.664", "H 0.310 -2.128 -0.443", "H 2.429 1.571 -0.550", "H 0.042 2.257 -0.689", "H 1.018 0.818 -2.463", "H -1.697 0.791 2.238", "H -2.059 -1.671 2.348", "H -0.139 -0.636 3.563", "H -1.530 -0.799 -1.731", "H 3.064 -2.391 0.457", "H 2.409 0.310 2.143", "H 2.786 1.765 1.828", "H -1.118 -1.974 -3.663", "H -0.330 -0.658 -3.582", "H -2.961 1.815 0.588", "H -2.253 2.428 -0.624"], "saddle 3": ["O 1.738 -0.974 -0.650", "Si -0.008 -0.695 -1.356", "Ge 0.224 1.699 -1.453", "Ge -2.515 -0.676 -1.680", "O 0.378 -2.472 0.847", "O -0.661 -1.685 -0.105", "O 2.801 0.833 0.811", "O 0.871 1.358 2.615", "O -1.409 -0.075 2.092", "H 1.637 -1.728 -0.004", "H 0.324 -1.380 -2.629", "H -0.294 2.349 -0.152", "H 1.668 2.201 -1.686", "H -0.652 2.228 -2.610", "H -3.205 -2.061 -1.774", "H -3.316 0.142 -0.635", "H -2.775 0.018 -3.050", "H 0.168 -3.382 0.568", "H 2.093 1.070 1.473", "H 2.178 -0.216 -0.105", "H 2.964 1.645 0.306", "H 0.045 0.848 2.419", "H 0.603 2.289 2.579", "H -1.616 -0.656 2.840", "H -1.239 -0.682 1.341"], "the products' complex": ["O 1.485 0.754 -0.753", "Si 0.293 0.033 -1.647", "Ge 0.641 -2.329 -1.748", "Ge -2.386 1.658 -1.029", "O 0.303 0.157 2.740", "O -1.190 0.267 -0.969", "O 0.448 2.511 1.205", "O 2.424 -0.711 1.266", "O -1.593 -1.292 1.295", "H 1.898 0.199 -0.027", "H 0.324 0.708 -2.968", "H 2.050 -2.673 -2.274", "H 0.493 -2.957 -0.344", "H -0.392 -3.001 -2.676", "H -3.578 1.130 -1.836", "H -2.732 1.941 0.436", "H -1.661 2.820 -1.722", "H -0.411 -0.357 2.295", "H 2.305 -1.652 1.064", "H 0.858 2.036 0.450", "H 1.127 3.131 1.510", "H 1.684 -0.485 1.890", "H -1.506 -0.774 0.462", "H 0.294 1.032 2.290", "H -1.178 -2.144 1.090"]}, "run_times": ["search by a learned potential (OrbMol-v2) plus a model of solvation (25 atoms): 752 s on 32 vCPUs (AMD EPYC).", "convergence of saddles, with the descents to their ends, by B3LYP-D4 in C-PCM water, in PySCF, 6 runs (25 atoms): 393 to 1,115 s each on 8 vCPUs (AMD EPYC).", "relaxation of the lowest candidates by B3LYP-D4 in C-PCM water, in PySCF, 4 runs (25 atoms): 194 to 582 s each on 8 vCPUs (AMD EPYC).", "vibrations by B3LYP-D4 in C-PCM water, in PySCF, 8 runs (13 to 25 atoms): 136 to 1,120 s each on 16 vCPUs (AMD EPYC).", "search by a learned potential (OrbMol-v2) plus a model of solvation, 3 runs (12 to 13 atoms): 19 to 129 s each on 16 vCPUs (AMD EPYC).", "relaxation of the lowest candidates by B3LYP-D4 in C-PCM water, in PySCF, 5 runs (3 to 13 atoms): 17 to 210 s each on 4 vCPUs (AMD EPYC).", "vibrations by B3LYP-D4 in C-PCM water, in PySCF, 4 runs (3 to 13 atoms): 7 to 295 s each on 4 vCPUs (AMD EPYC, Intel Xeon).", "search by a learned potential (OrbMol-v2) plus a model of solvation, 2 runs (3 to 4 atoms): 10 to 60 s each on 4 vCPUs (AMD EPYC).", "def2-TZVPD single points in PySCF, in four functionals in SMD water, and in ωB97M-V also in C-PCM and a vacuum, 12 runs (3 to 25 atoms): 18 to 1,114 s each on 4 vCPUs (AMD EPYC, Intel Xeon).", "ωB97M-V/def2-QZVPPD single point in SMD water, in PySCF, 7 runs (25 atoms): 172 to 411 s each on 16 vCPUs (AMD EPYC, Intel Xeon).", "ωB97M-V/def2-QZVPPD single point in SMD water, in PySCF, 2 runs (12 to 13 atoms): 65 to 93 s each on 4 vCPUs (AMD EPYC)."]}